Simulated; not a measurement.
{"material": "Au(111) on ZrO₂(101) (tetragonal zirconia structure)", "family": "metal films on oxides and halides", "design": {"metal": "Au(111)", "substrate": "t-ZrO2(101)"}, "interface": "Au(111) on ZrO₂(101) (tetragonal zirconia structure)", "metal_structure": "fcc", "model": "A clean film on a clean face, at 0 K. It is strained to a common cell with at least six of its atoms to a layer, and never to a smaller one or a multiple of that, even where the two lattices match, so it usually meets the face at many different sites. The work of adhesion is the work to part them, or twice the metal's surface energy if that is less. The contact angle follows from it by the Young–Dupré equation.", "method": "r²SCAN+rVV10 with PAW at 450 eV, in the DFT code. The learned potential PET-MAD searched for the face's reconstruction and the film's placing, and DFT relaxed the lowest that it found, with the ceramic's lower half held and the film's outer layers rigid. There is no dipole correction. Each material's crystal and surface energy, and an insulator's band edges, were calculated once beforehand, and aren't among this design's timed runs.", "check_against_measurements": {"summary": "The work of adhesion was compared with published wetting, mostly read at second hand (Harding 1970, Ogino 1973, Li 1992, Gladkikh 2015, and others). Nearly all is of liquid drops, whose works were divided by 0.78, the median ratio of the liquids' measured tensions to the calculated surface energies. On 46 pairs, changes were 0.73 J/m² off, against 0.84 for predicting none, but changes of substrate alone were no better than predicting none, and Fe, Co and Ni on silica came out about 1 J/m² too low. So the least change is supported only for a change of metal. A single contact angle, fitted to all pairs, does better, at 0.60. Pairs that reacted in the laboratory were left out, though some are allowed here, such as Ti on MgO. The angle was not scored, and the height and the barrier are unchecked. Three pairs that were found later, on Y₂O₃ and BaTiO₃, were missed by 0.4 to 0.6 J/m², and leave those figures nearly as they are. Only 16 of the listed crystals were compared, so the rest are unchecked, as are films of Sb, Bi and compounds.", "properties": {"work of adhesion": {"bar": "missed, with an error in a change of 0.73 J/m² where at most 0.45 was allowed, and 73% of signs right where 80% were needed", "least_change_taken_as_resolved": "0.8 J/m²"}}, "failed": {"a work of adhesion's change between two substrates": "an error in a change of 0.68 J/m², against a bar of 0.45 and 0.60 for predicting no change"}}, "known_limit": "The work to part is the strained film's, while the metal's surface energy is the unstrained one. The contact angle, the cap on the work of adhesion and any interface energy therefore mix the two, and may be biased where the strain changes the film's area by over 5%, as it does in this cell. The size of that bias wasn't calculated.", "work_of_adhesion_J_per_m2": 0.63, "work_to_part_J_per_m2": 0.63, "work_to_part_before_sides_relax_J_per_m2": 0.67, "work_to_part_by_PET_MAD_J_per_m2": 0.16, "given_back_as_sides_relax_J_per_m2": {"film": 0.01, "ceramic": 0.04}, "contact_angle_degrees": 119, "metal_surface_energy_J_per_m2": 1.22, "ceramic_surface_energy_mean_of_both_faces_J_per_m2": 1.48, "first_layer_above_highest_ceramic_atom_angstrom": 2.51, "first_layer_to_nearest_ceramic_atom": {"Au–O": {"least_angstrom": 2.5, "mean_angstrom": 3.01, "film_atoms": 7, "film_atoms_near_the_least": 2, "near_means_within_angstrom": 0.35}, "Au–Zr": {"least_angstrom": 3.34, "mean_angstrom": 3.65, "film_atoms": 7, "film_atoms_near_the_least": 3, "near_means_within_angstrom": 0.35}}, "in_the_top_angstrom_of_a_cell_of_the_bare_face": "2 O and 2 Zr", "area_angstrom2": 45.4, "film_principal_strains": [-0.0485, -0.0631], "angle_as_laid_between_film_shortest_in_plane_bond_and_face_shortest_repeat_degrees": 19.4, "k_mesh": [4, 4, 1], "electron_barrier_with_HSE06_edges_eV": 2.36, "ceramic_HSE06_gap_on_its_mesh_eV": 5.71, "barrier_range_over_the_middle_atoms_eV": 0.24, "barrier_definition": "The bulk's HSE06 conduction edge, lined up on the electrostatic potential at the slab's middle atoms, less the slab's r²SCAN+rVV10 Fermi level. The range is the span of those atoms' line-ups. That span is between single sites of a thin, relaxed slab, and isn't the mean's error. In 173 test designs the innermost atoms alone moved the mean by at most about 0.25 eV.", "bulk_HSE06_and_r2SCAN_edges_seconds_on_16_CPUs": 43, "structure_relaxed_by_PET_MAD": {"cell_angstrom": [[0.0, -7.187, 0.0], [6.321, -3.593, 0.0], [0.0, 0.0, 29.04]], "elements": ["O", "O", "O", "O", "Zr", "Zr", "Zr", "Zr", "O", "O", "O", "O", "O", "O", "O", "O", "Zr", "Zr", "Zr", "Zr", "O", "O", "O", "O", "O", "O", "O", "O", "Zr", "Zr", "Zr", "Zr", "O", "O", "O", "O", "Au", "Au", "Au", "Au", "Au", "Au", "Au", "Au", "Au", "Au", "Au", "Au", "Au", "Au", "Au", "Au", "Au", "Au", "Au", "Au", "Au", "Au", "Au", "Au", "Au", "Au", "Au", "Au"], "positions_angstrom": [[5.3, -5.202, 5.5], [5.3, -8.796, 5.5], [1.806, -7.143, 5.751], [1.806, -3.549, 5.751], [0.832, -5.314, 6.36], [0.832, -1.721, 6.36], [4.074, -7.261, 6.455], [4.074, -3.668, 6.455], [3.239, -5.397, 7.049], [3.239, -8.99, 7.049], [5.955, -7.078, 7.276], [5.955, -3.484, 7.276], [1.065, -5.293, 8.438], [1.065, -1.7, 8.438], [3.822, -7.187, 8.737], [3.822, -3.594, 8.737], [2.968, -5.39, 9.327], [2.968, -1.797, 9.327], [6.129, -7.187, 9.327], [6.129, -3.594, 9.327], [5.253, -5.385, 9.952], [5.25, -8.976, 9.94], [1.693, -7.099, 10.224], [1.69, -3.495, 10.219], [3.128, -5.285, 11.374], [3.134, -8.898, 11.388], [5.844, -7.185, 11.64], [5.835, -3.58, 11.636], [5.0, -5.421, 12.227], [5.003, -9.014, 12.235], [1.9, -7.14, 12.299], [1.901, -3.546, 12.294], [0.956, -5.356, 12.88], [0.947, -1.757, 12.879], [3.771, -7.046, 13.149], [3.768, -3.486, 13.171], [3.523, -10.904, 15.921], [2.617, -8.336, 15.925], [1.709, -12.962, 15.919], [0.813, -10.396, 15.871], [6.229, -11.422, 15.818], [5.327, -16.04, 15.766], [4.43, -13.475, 15.88], [3.216, -12.441, 18.537], [2.312, -9.875, 18.55], [1.406, -7.308, 18.551], [0.502, -11.928, 18.547], [5.925, -12.954, 18.534], [5.024, -10.386, 18.518], [4.122, -15.008, 18.536], [2.92, -13.977, 21.173], [2.017, -11.411, 21.173], [1.114, -8.844, 21.173], [0.211, -6.277, 21.173], [5.629, -14.491, 21.173], [4.726, -11.924, 21.173], [3.823, -9.357, 21.173], [3.522, -10.897, 23.54], [2.619, -8.33, 23.54], [1.716, -12.951, 23.54], [0.813, -10.384, 23.54], [6.231, -11.411, 23.54], [5.328, -16.031, 23.54], [4.425, -13.464, 23.54]]}, "structure_relaxed_by_DFT": {"cell_angstrom": [[0.0, -7.187, 0.0], [6.321, -3.593, 0.0], [0.0, 0.0, 29.04]], "elements": ["O", "O", "O", "O", "Zr", "Zr", "Zr", "Zr", "O", "O", "O", "O", "O", "O", "O", "O", "Zr", "Zr", "Zr", "Zr", "O", "O", "O", "O", "O", "O", "O", "O", "Zr", "Zr", "Zr", "Zr", "O", "O", "O", "O", "Au", "Au", "Au", "Au", "Au", "Au", "Au", "Au", "Au", "Au", "Au", "Au", "Au", "Au", "Au", "Au", "Au", "Au", "Au", "Au", "Au", "Au", "Au", "Au", "Au", "Au", "Au", "Au"], "positions_angstrom": [[5.3, -5.202, 5.5], [5.3, -8.796, 5.5], [1.806, -7.143, 5.751], [1.806, -3.549, 5.751], [0.832, -5.314, 6.36], [0.832, -1.721, 6.36], [4.074, -7.261, 6.455], [4.074, -3.668, 6.455], [3.239, -5.397, 7.049], [3.239, -8.99, 7.049], [5.955, -7.078, 7.276], [5.955, -3.484, 7.276], [1.065, -5.293, 8.438], [1.065, -1.7, 8.438], [3.822, -7.187, 8.737], [3.822, -3.594, 8.737], [2.968, -5.39, 9.327], [2.968, -1.797, 9.327], [6.129, -7.187, 9.327], [6.129, -3.594, 9.327], [5.251, -5.383, 9.949], [5.248, -8.969, 9.933], [1.706, -7.126, 10.21], [1.7, -3.518, 10.2], [3.13, -5.311, 11.371], [3.141, -8.946, 11.389], [5.87, -7.18, 11.634], [5.832, -3.569, 11.625], [5.008, -5.396, 12.217], [5.012, -8.978, 12.25], [1.903, -7.15, 12.275], [1.894, -3.557, 12.27], [0.972, -5.368, 12.839], [0.954, -1.758, 12.826], [3.784, -7.102, 13.098], [3.764, -3.544, 13.155], [3.595, -10.904, 15.642], [2.692, -8.339, 15.792], [1.784, -12.965, 15.73], [0.882, -10.399, 15.665], [6.308, -11.421, 15.612], [5.404, -16.043, 15.563], [4.511, -13.473, 15.622], [3.314, -12.428, 18.276], [2.408, -9.868, 18.334], [1.499, -7.294, 18.363], [0.596, -11.915, 18.349], [6.016, -12.941, 18.327], [5.116, -10.373, 18.294], [4.216, -14.994, 18.325], [2.83, -13.971, 20.884], [1.927, -11.404, 20.884], [1.024, -8.837, 20.884], [0.121, -6.27, 20.884], [5.539, -14.484, 20.884], [4.636, -11.917, 20.884], [3.733, -9.351, 20.884], [3.432, -10.891, 23.251], [2.529, -8.324, 23.251], [1.626, -12.944, 23.251], [0.723, -10.377, 23.251], [6.141, -11.404, 23.251], [5.238, -16.024, 23.251], [4.335, -13.458, 23.251]]}, "run_times": ["search of a film's placings with PET-MAD (64 atoms): 35 s on 16 vCPUs (Intel Xeon).", "r²SCAN+rVV10 relaxation of a slab, 5 runs (28 to 64 atoms): 40 to 307 s each on 16 vCPUs (AMD EPYC, Intel Xeon).", "r²SCAN+rVV10 levels of a slab (64 atoms): 48 s on 16 vCPUs (AMD EPYC)."]}